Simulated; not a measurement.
{"formula": "Cs3Na2CuAs2", "space_group": "P6_3/mmc", "property": "electric field gradients and quadrupole couplings", "method": {"name": "r²SCAN+rVV10", "program": "dft", "known_error": "In our tests on 74 crystals, 83 quadrupole couplings of various elements lay typically 10% from the measured ones, and within 25% four times in five, though small ones can be far off."}, "notes": ["The gradients are for atoms at rest. Vzz is the tensor's principal value of largest size. A coupling is the size of eQVzz/h, for the isotope's tabulated quadrupole moment Q (Stone, IAEA, INDC(NDS)-0833, 2021). A site's number counts its element's sites in the structure's order."], "caution": "The crystal's structure or ground state is in some doubt; see the notes after the results.", "structure": {"cell": {"a": 5.558, "c": 20.328}, "sites": [["Cs", "2c", "1/3", "2/3", 0.25], ["Cs", "4f", "1/3", "2/3", 0.0512], ["Na", "4e", 0, 0, 0.1524], ["Cu", "2d", "1/3", "2/3", 0.75], ["As", "4f", "1/3", "2/3", 0.6363]], "relaxed_in": "r²SCAN+rVV10", "starting_structure": "a calculated one, made by putting other elements into a structure from the Materials Project or the Crystallography Open Database and relaxing it with the learned potential PET-OMat"}, "values": {"sites": {"Cs1": {"Vzz_1e21_V_per_m2": 4.28, "asymmetry": 0.0, "isotope": "133Cs", "quadrupole_coupling_size_MHz": 0.355, "highest_NQR_line_MHz": 0.076}, "Cs2": {"Vzz_1e21_V_per_m2": -1.22, "asymmetry": 0.0, "isotope": "133Cs", "quadrupole_coupling_size_MHz": 0.101, "highest_NQR_line_MHz": 0.022}, "Na": {"Vzz_1e21_V_per_m2": 1.63, "asymmetry": 0.0, "isotope": "23Na", "quadrupole_coupling_size_MHz": 4.1, "highest_NQR_line_MHz": 2.05}, "Cu": {"Vzz_1e21_V_per_m2": -11.2, "asymmetry": 0.0, "Vzz_axis": "along c (towards a neighbouring As)", "isotope": "63Cu", "quadrupole_coupling_size_MHz": 59.3, "highest_NQR_line_MHz": 29.7}, "As": {"Vzz_1e21_V_per_m2": -3.0, "asymmetry": 0.0, "isotope": "75As", "quadrupole_coupling_size_MHz": 22.6, "highest_NQR_line_MHz": 11.3}}}, "ground_state": {"method": "r²SCAN+rVV10", "program": "dft", "energy_above_hull_meV_per_atom": 41, "magnetic_order": "none"}, "notes_on_the_results": {"notes": ["By Löwdin's projections, Cu's d orbitals hold 9.76 electrons, and dxy + dx²−y² − (dxz + dyz)/2 − dz² is +0.11, with z along the axis of Vzz. These counts move charge from anions to cations, so they compare only between sites with like neighbours, and to about 0.03 electron. A positive imbalance makes Vzz more positive, but uneven p orbitals, which aren't counted, often outweigh it.", "The remaining notes are on the crystal's structure and ground state.", "At its size, the gap in r²SCAN+rVV10 is typically 20 to 40% too narrow, by our tests, and can be under half the real one."]}, "run_times": {"this_property": ["r²SCAN+rVV10 single point with electric field gradients (16 atoms, 98 k-points): 25 s on 4 vCPUs (Intel Xeon).", "r²SCAN+rVV10 single point (16 atoms, 98 k-points): 37 s on 4 vCPUs (Intel Xeon).", "Together these used 4.1 vCPU-minutes."]}}